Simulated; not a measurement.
{"film": "amorphous Na₂Si₂O₅", "guest": "Cd", "charge": "+2", "method": "Plane-wave PAW DFT in our DFT code, at Γ, in fixed periodic cells with one added atom of the guest. Many starts were proposed by a learned potential, and r²SCAN found every structure here, with a cutoff of 330 eV, coarse grids and a held total spin. Energies are single points at those structures, with a free spin and the program's search for lower electronic states, in r²SCAN, r²SCAN+rVV10 and PBEsol at 570 eV, and in HSE06 and DD-PBE0 at 510 eV. (The cutoffs are smooth, and the program's warnings quote their upper ends, 10% higher.) Another method may prefer another site, spin or path than r²SCAN's. DD-PBE0 is PBE0 with 1/ε∞ of exact exchange, here 0.44. A full shell with a wide gap was tested for a magnetic state only in r²SCAN. There is no spin–orbit coupling, and no thermal or zero-point term. A cell's highest filled and lowest empty Kohn–Sham levels are given where they lie at the guest, shifted for its images, which can put them outside the gap.", "cells": "The film is modelled by 6 periodic cells, with no surface, which were chosen from 8 for a low energy, a wide gap and few dangling bonds. First the learned potential PET-MAD-S 1.6 quenched them from the melt at a median rate of about 70 K/ps, with springs to keep hot anions from pairing. r²SCAN, in an earlier build of our DFT code, then aged each by keeping whichever of over 100 local disturbances lowered it, and r²SCAN+rVV10 relaxed it to zero stress. This record uses 2 of them.", "check_against_measurements": "This film and charge haven't been checked. In the method's main check, which it missed, singly charged ions' barriers in SiO₂ and As₂Se₃ were about a quarter too low. Six looser comparisons were from 56% too low to 31% too high, and four disputed or doubtful measurements were missed by factors of 2 to 9.", "known_errors": "Cells' barriers scatter by a median 21% of their mean. A missed chain leaves a barrier too high, and a missed site too low. Searched twice as hard from another seed, 11 barriers under 2.8 eV moved by a mean of 7% (37% at worst). Higher ones are usually too high: 11 moved by a mean of 12% (39% at worst), mostly downwards. The RPA, at r²SCAN's structures, differed from 113 full shells' barriers by a mean of 4%, and VASP's r²SCAN from 14 barriers by 1%. In cells four times as large, 9 barriers at charge +1 moved by a mean of 1.4%, and 3 other saddles weren't found again. Real films have rarer and deeper traps, and other defects, than a few small cells do.", "film_alone": {"atoms_in_a_cell": {"Na": 24, "O": 60, "Si": 24}, "density_g_per_cm3": 2.49, "r²SCAN_permittivity_at_Γ_as_a_median_of_three_cells": {"static": 5.92, "optical": 2.27}, "gap_at_Γ_eV": {"r²SCAN": 4.28, "r²SCAN+rVV10": 4.16, "PBEsol": 3.69, "HSE06": 5.36, "DD-PBE0": 8.0}}, "definitions": "A cell's barrier is the highest top on the lowest chain of hops found that takes the guest from its lowest site to a site at least 10 Å away, and counts from the lowest site. The search, in r²SCAN, pulled the guest from the low sites in many directions, ran elastic bands between some of them, converged the saddles that mattered, and relaxed to both sides of each. The other methods were run only at the first site and r²SCAN's one or two highest tops, so they can miss their own highest. It's that atom's own barrier, with no field and no other defect. The charge is the whole cell's, and the barrier has no correction for its images. The film's strain energy is that of its atoms as they stand, with the guest taken away, over the untouched film. Its lasting change compares the last site with the first, each emptied and relaxed. Two of the film's atoms count as bonded up to 0.33 Å over their covalent radii's sum, unless both are Si, Ge, B or P and they share two or more N, O or C neighbours. A bond is listed as broken or made only if their distance also changes by over 0.5 Å, and a metal's contacts with metals, Si or Ge aren't listed.", "this_charge's_mean_energy_over_the_stablest_at_mid-gap_eV": {"r²SCAN": 0.0, "HSE06": 0.0}, "mean_barrier_eV": {"r²SCAN": 2.34, "r²SCAN+rVV10": 2.33, "PBEsol": 2.2, "HSE06": 2.3, "DD-PBE0": 2.28}, "methods_spread_percent_of_r²SCAN's": 6, "methods_agree_on_the_cells'_order": true, "rates": {"about": "log₁₀ of the rate a second of such a move, from each method's mean barrier, with an assumed prefactor of 10¹³ a second, no field, and the film and the charge unchanged. An error of 0.2 eV is 1.5 powers of ten at 400 °C.", "100 °C": {"r²SCAN": -18.6, "r²SCAN+rVV10": -18.5, "PBEsol": -16.7, "HSE06": -18.1, "DD-PBE0": -17.8, "r²SCAN's_slowest_and_fastest_cells": [-20.3, -16.9]}, "400 °C": {"r²SCAN": -4.5, "r²SCAN+rVV10": -4.4, "PBEsol": -3.5, "HSE06": -4.2, "DD-PBE0": -4.1, "r²SCAN's_slowest_and_fastest_cells": [-5.5, -3.6]}}, "by_cell": {"cell 1": {"search": "13 paths that a learned potential proposed, 337 pulls (3 of them drawing together atoms of the film that had lost a bond) and 11 bands met 241 sites and 73 converged saddles, in 23,745 force calls, of which the last 3,875 gained little or nothing. It had gone on from a lower site that was found after it first ended.", "barrier_eV": {"r²SCAN": 2.21, "r²SCAN+rVV10": 2.23, "PBEsol": 2.03, "HSE06": 2.06, "DD-PBE0": 2.01}, "r²SCAN": {"lowest_site": {"film's_bonds_changed": {"broken": {"Na–O": 20, "Si–O": 1}, "made": {"Na–O": 21, "Si–O": 1}}, "neighbours_Å": "O 2.17, O 2.20, O 2.25, O 2.31, O 2.59, Na 3.15", "guest's_Bader_charge_e": 1.33, "cell's_moment_μB": 0, "highest_filled_level": {"over_the_film's_valence_edge_eV": -0.79, "share_on_the_guest": 0.08}, "film's_strain_energy_eV": 3.88, "atoms_within_3.6_Å_of_the_guest_xyz": "O -0.34 2.03 -0.68; O 2.14 0.48 -0.21; O -0.07 -2.25 0.04; O -2.21 -0.11 -0.66; O -1.63 0.42 1.96; Si -2.75 0.31 0.79; Na 0.53 0.54 3.06; Si 0.11 2.45 -2.15; Si 2.57 1.86 -0.90; Na 1.50 -2.60 -1.50; Na -2.16 -2.34 -1.07; Si 0.03 -3.28 1.24; O 1.74 2.09 -2.35"}, "highest_top": {"distance_from_the_lowest_site_Å": 6.9, "film's_bonds_changed_since_then": {"broken": {"Na–O": 34, "Si–O": 1}, "made": {"Na–O": 31, "Si–O": 1}}, "neighbours_Å": "O 2.01, O 2.12, O 2.22", "guest's_Bader_charge_e": 1.25, "cell's_moment_μB": 0, "lowest_empty_level": {"over_the_film's_valence_edge_eV": 2.32, "share_on_the_guest": 0.35}, "film's_strain_energy_eV": 4.26, "atoms_within_3.6_Å_of_the_guest_xyz": "O 1.09 1.55 0.67; O -1.21 -1.34 -1.11; O -1.59 -0.74 1.36; Si -2.36 -1.33 0.07; Si 2.42 1.98 -0.10; Na 0.27 2.00 2.66; O 2.14 1.97 -1.70; O 1.57 -3.05 0.64; O 2.32 -1.25 2.34"}, "hops": [{"top_eV": 1.99, "neighbours_at_the_top_Å": "O 2.16, O 2.16, O 2.35, O 2.57, Si 2.67, Na 2.87", "next_site_eV": 1.44, "neighbours_there_Å": "O 2.13, O 2.23, O 2.29, O 2.57, O 2.60", "guest_moves_Å": 3.2, "film's_largest_move_Å": 2.0, "lesser_sites_passed": 4}, {"top_eV": 1.93, "neighbours_at_the_top_Å": "O 2.22, O 2.32, O 2.34, O 2.37, O 2.46", "next_site_eV": 0.83, "neighbours_there_Å": "O 2.21, O 2.23, O 2.25, O 2.40, Na 2.84", "guest_moves_Å": 2.3, "film's_largest_move_Å": 3.9, "lesser_sites_passed": 3}, {"top_eV": 1.83, "neighbours_at_the_top_Å": "O 2.12, O 2.13, O 2.50", "next_site_eV": 1.07, "neighbours_there_Å": "O 2.09, O 2.22, O 2.25, O 2.39, Na 2.74", "guest_moves_Å": 4.1, "film's_largest_move_Å": 2.3, "lesser_sites_passed": 3}, {"top_eV": 1.44, "neighbours_at_the_top_Å": "O 2.07, O 2.21, O 2.29, O 2.30, Na 3.01", "next_site_eV": 0.32, "neighbours_there_Å": "O 2.17, O 2.18, O 2.21, O 2.34", "guest_moves_Å": 3.4, "film's_largest_move_Å": 3.7, "lesser_sites_passed": 1}, {"top_eV": 2.21, "neighbours_at_the_top_Å": "O 2.01, O 2.12, O 2.22", "next_site_eV": 1.32, "neighbours_there_Å": "O 2.09, O 2.13, O 2.19, O 2.41, O 2.58, Na 2.87", "guest_moves_Å": 4.5, "film's_largest_move_Å": 4.3, "lesser_sites_passed": 5}, {"top_eV": 1.61, "top_is": "the highest point of a pull or a band, as no saddle converged", "neighbours_at_the_top_Å": "O 2.10, O 2.17, O 2.22, O 2.39, O 2.53", "next_site_eV": 1.55, "neighbours_there_Å": "O 2.13, O 2.18, O 2.24, O 2.38, O 2.39", "guest_moves_Å": 1.0, "film's_largest_move_Å": 1.0}], "film's_bonds_changed_at_the_end": {"broken": {"Na–O": 42, "Si–O": 1}, "made": {"Na–O": 37, "Si–O": 1}}, "lasting_change_in_the_film_eV": 1.15}}, "cell 2": {"search": "15 paths that a learned potential proposed, 631 pulls (10 of them drawing together atoms of the film that had lost a bond) and 16 bands met 344 sites and 109 converged saddles, in 34,157 force calls, of which the last 7,565 gained little or nothing. It had gone on from a lower site that was found after it first ended.", "barrier_eV": {"r²SCAN": 2.47, "r²SCAN+rVV10": 2.43, "PBEsol": 2.38, "HSE06": 2.54, "DD-PBE0": 2.54}, "r²SCAN": {"lowest_site": {"film's_bonds_changed": {"broken": {"Na–O": 31, "Si–O": 1}, "made": {"Na–O": 31, "Si–O": 1}}, "neighbours_Å": "O 2.17, O 2.20, O 2.21, O 2.29, O 2.42", "guest's_Bader_charge_e": 1.33, "cell's_moment_μB": 0, "film's_strain_energy_eV": 3.78, "atoms_within_3.6_Å_of_the_guest_xyz": "O 0.50 1.91 0.89; O 1.45 -1.01 1.31; O -2.21 0.13 -0.03; O 0.43 0.05 -2.25; O -0.38 -2.15 -1.04; Si 0.06 -1.51 -2.44; Na -2.12 -2.20 0.40; Si 1.61 2.74 0.10; Na 1.87 -2.69 -0.45; Na -0.80 1.92 -2.62; O 1.19 2.86 -1.51; Na -2.49 0.47 2.37; Na 3.39 0.14 0.77; Si 1.37 -1.67 2.74; Si -3.41 0.52 -0.98"}, "highest_top": {"distance_from_the_lowest_site_Å": 9.7, "film's_bonds_changed_since_then": {"broken": {"Na–O": 28}, "made": {"Na–O": 23}}, "neighbours_Å": "O 2.06, O 2.09, O 2.17, O 2.52, Na 2.71", "guest's_Bader_charge_e": 1.31, "cell's_moment_μB": 0, "film's_strain_energy_eV": 4.45, "atoms_within_3.6_Å_of_the_guest_xyz": "O 1.71 -1.05 0.46; O -1.67 0.59 1.11; O -0.99 0.41 -1.89; O 1.10 2.19 -0.56; Na 2.28 0.52 -1.38; Na -1.20 2.76 0.27; Na -2.96 -0.73 -0.21; Si 2.19 -1.21 2.01; O -1.28 -2.86 -1.45; Si -2.26 0.83 2.57; Si -0.96 1.52 -3.03; Na 2.40 2.32 1.30"}, "hops": [{"top_eV": 2.15, "top_is": "the highest point of a pull or a band, as no saddle converged", "neighbours_at_the_top_Å": "O 2.10, O 2.13, O 2.32, O 2.44, Na 3.01", "next_site_eV": 0.99, "neighbours_there_Å": "O 2.15, O 2.16, O 2.37, O 2.39", "guest_moves_Å": 3.8, "film's_largest_move_Å": 3.2}, {"top_eV": 2.25, "neighbours_at_the_top_Å": "O 2.10, O 2.17, O 2.20, O 2.66, Na 2.95", "next_site_eV": 1.43, "neighbours_there_Å": "O 2.13, O 2.14, O 2.19, O 2.49", "guest_moves_Å": 4.1, "film's_largest_move_Å": 4.6, "lesser_sites_passed": 6}, {"top_eV": 2.47, "neighbours_at_the_top_Å": "O 2.06, O 2.09, O 2.17, O 2.52, Na 2.71", "next_site_eV": 1.96, "neighbours_there_Å": "O 2.16, O 2.24, O 2.27, O 2.28, O 2.33, Na 2.83, Na 2.95", "guest_moves_Å": 3.0, "film's_largest_move_Å": 2.5, "lesser_sites_passed": 1}], "film's_bonds_changed_at_the_end": {"broken": {"Na–O": 26}, "made": {"Na–O": 23}}, "lasting_change_in_the_film_eV": 0.29}}}, "doubts": ["Some of these results are doubtful; see the notes after them."], "notes_on_the_results": {"doubts": ["In cell 1 the guest leaves the film damaged, so a lower way probably exists, which may be a collective one.", "In cell 2 the guest leaves the film damaged, so a lower way probably exists, which may be a collective one."]}, "run_times": ["further relaxations at one charge, in r²SCAN at the searches' cutoff, in our DFT code, 2 runs (109 atoms): 67 to 85 s each on one H100.", "a stretch of the search for hops, in r²SCAN at the searches' cutoff, in our DFT code, 9 runs (109 atoms): 287 to 1,271 s each on one H100.", "searches for saddles and their ends with a learned potential, and not DFT, 8 runs (109 atoms): 316 to 775 s each on one shared H100.", "saddles from proposed paths, in r²SCAN at the searches' cutoff, in our DFT code, 4 runs (109 atoms): 63 to 153 s each on one H100.", "relaxations of the film with the guest taken out, in r²SCAN at the searches' cutoff, in our DFT code, 4 runs (108 atoms): 218 to 672 s each on 4 vCPUs (AMD EPYC 9755).", "single points in r²SCAN, with the search for lower states, in our DFT code, 9 runs (108 to 109 atoms): 83 to 323 s each on 8 vCPUs (AMD EPYC 9755).", "single points in r²SCAN, then r²SCAN+rVV10, then PBEsol, with the search for lower states, in our DFT code, 4 runs (109 atoms): 77 to 116 s each on 8 vCPUs (AMD EPYC 9755).", "single points in HSE06, then DD-PBE0, with the search for lower states, in our DFT code, 4 runs (109 atoms): 17 to 22 s each on one H100.", "bands that could complete a lower chain, in r²SCAN at the searches' cutoff, in our DFT code (109 atoms): 18 s on one H100."]}